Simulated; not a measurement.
{"formula": "CdF2", "space_group": "Fm-3m", "property": "the electronic and static permittivities, Born charges and optical vibrations at Γ", "method": {"name": "the dielectric response, starting from the crystal as relaxed in revPBE", "program": "our DFT code", "run_in": "revPBE", "as_run": ["Our DFT code calculated the response to a field and the vibrations at Γ by perturbation theory in revPBE, for the relaxed crystal."], "by_quantity": ["birefringence: revPBE, of the electrons alone, at long wavelengths; in size", "refractive index: revPBE, of the electrons alone, at long wavelengths"], "in_general": "Perturbation theory gives the electronic permittivity and, except in most magnets, the Born charges. Where it can't take the ground state's functional, another stands in. Harmonic vibrations give the ions' part. Against measurements, r²SCAN's electronic permittivity was typically 5% off (HSE06's 2%), at worst 31% high or 66% low, and the top frequency 3%. Across 120 crystals, r²SCAN's static permittivity was typically 4% off below 20, and 21% above. Our DFT code gives the electrons' response and force constants. A repeat uses VASP. Our own scripts take slopes where runs give only forces or Berry phases, impose symmetry and sum rules, find the modes, and apply Gonze and Lee's formulas."}, "notes": ["Our DFT code calculated the response to a field and the vibrations at Γ by perturbation theory in revPBE, for the relaxed crystal."], "values": {"electronic_permittivity": 2.82, "static_permittivity": 11.1, "refractive_index": 1.68, "birefringence": 0, "lowest_optical_vibration_at_Γ_in_cm⁻¹": 174, "highest_vibration_at_Γ_without_the_longitudinal_shift_in_cm⁻¹": 272, "highest_vibration_at_Γ_with_the_longitudinal_shift_in_cm⁻¹": 346}, "structure": {"cell": {"a": 5.549}, "sites": [["Cd", "4a", 0, 0, 0], ["F", "8c", 0.25, 0.25, 0.25]], "relaxed_in": "revPBE", "starting_structure": "a measured one from the Crystallography Open Database"}, "notes_on_the_results": {"notes": ["Electronic permittivity ε∞, with the ions held: 2.82. Well below the gap and above the vibrations, the mean gives a refractive index of 1.680.", "Born charges in e, as means over directions: Cd +2.49, F −1.25.", "Static permittivity, with the ions free and the cell held: 11.1. The ions' part comes from the vibration at 174 cm⁻¹, whose kinetic energy is 75% F and 25% Cd.", "Optical vibrations at Γ, without the longitudinal shift, in cm⁻¹: 174* (×3), 272 (×3). Those marked * are infrared-active. The lowest one's kinetic energy is 75% F and 25% Cd, and the highest one's 100% F. With the field that a long polar wave brings, the highest frequency in any direction is 346 cm⁻¹, and that vibration's kinetic energy is 75% F and 25% Cd."]}, "run_times": {"this_calculation": ["Our DFT code, revPBE DFPT Γ-point phonons, permittivity and Born charges with their ground state (3 atoms, 6×6×6 k-mesh, 6×6×6 k-mesh for the field's response in a reduced basis): 10 s on 4 vCPUs (Intel Xeon)."]}}